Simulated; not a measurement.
{"formula": "Ga2SbP", "space_group": "I-42d", "property": "lattice thermal conductivity", "of": {"temperature_K": 600}, "method": {"name": "the phonons' Boltzmann equation with three-phonon, four-phonon and isotope scattering, and wave-like tunnelling between branches, on forces from r²SCAN", "program": "The DFT code, phono3py 4.13 and FourPhonon 1.3, with our own scripts for the force constants", "known_error": "In our test of r²SCAN near 300 K on 44 crystals that are bonded in three dimensions, it lay typically 13% above single crystals' measured values and 50% above polycrystals', and one in ten was off by a factor of 2."}, "notes": ["Sb and P are ordered here on sites with like surroundings, over which a real sample may mix them at random. The conductivity is the ordered model's. Scattering by disorder is left out, so the disordered alloy's may be several times lower, above all where it mixes unlike masses.", "The conductivity is a mean over directions, for the perfect lattice as it is at 0 K, whether or not that survives to this temperature.", "The force constants were fitted to the forces in 140 randomly displaced supercells, with Born charges found by perturbation theory with r²SCAN.", "The strongest bonds set the cubic forces' share, which says little of a loosely held atom.", "The carriers' medians are weighted by the heat that each mode carries, and that of the free path needn't be the product of the other two. These medians follow whichever modes still carry the heat, so more scattering can raise them.", "Branches are counted from the lowest at each wavevector.", "The phonons' mesh has 1,210 wavevectors, and a listed mode's share of the heat is that of all its equivalent wavevectors together. The modes nearest Γ also stand for the longer waves that the mesh misses, so their shares, and those of the lowest frequencies, depend on the mesh. The four-phonon rates are sampled at random, so the lifetime and share of a mode that is scattered mostly that way can be far off.", "Tunnelling between branches is in the conductivity, and is left out of the shares of the heat and of the medians.", "The grains' walls are taken to scatter every phonon. The values by axis within one grain have the bulk crystal's tunnelling.", "Wavevectors q are in the reciprocal axes of the conventional cell.", "The values leave out spin–orbit coupling.", "The remaining notes are on the crystal's structure and ground state.", "The gap in r²SCAN is typically 20 to 30% too narrow, by our tests.", "With spin–orbit coupling a gap in r²SCAN is usually too narrow, so it needn't be nearer the real one than the gap without."], "values": {"conductivity_W_per_m_K": 12, "conductivity_by_axis_W_per_m_K": {"a": 12, "b": 12, "c": 11}, "isotopically_pure_conductivity_W_per_m_K": 12, "conductivity_in_100_nm_grains_W_per_m_K": 5.3, "conductivity_by_axis_within_one_100_nm_grain_W_per_m_K": {"a": 5.6, "b": 5.6, "c": 4.7}, "frequency_below_which_heat_is_carried_in_100_nm_grains_cm-1": {"50%": 62, "90%": 143}, "percent_of_heat_by_the_lowest_three_branches_in_100_nm_grains": 64, "lattice_thermal_diffusivity_mm2_per_s": 7.1, "isochoric_heat_capacity_MJ_per_m3_K": 1.68, "heat_carriers": {"median_free_path_nm": 140, "median_speed_km_per_s": 2.4, "median_lifetime_ps": 53, "percent_of_heat_capacity_that_carries_half_the_heat": 1.1}, "frequency_below_which_heat_is_carried_cm-1": {"50%": 49, "90%": 91}, "percent_of_heat_by_frequency_cm-1": {"0 to 20": 10, "20 to 40": 28, "40 to 60": 32, "60 to 80": 15, "80 to 100": 5, "100 to 120": 2, "120 to 140": 2, "140 to 160": 1, "over 160": 4}, "percent_of_heat_by_branch": {"1": 31, "2": 24, "3": 27, "4": 2, "5": 3, "6": 3, "7 to 24": 9}, "modes_that_carry_the_most_heat": [{"branch": 3, "at": "q = (1/11, 0, 0)", "equivalent_wavevectors": 4, "frequency_cm-1": 25, "speed_km_per_s": 4.7, "lifetime_ps": 260, "percent_of_heat": 5.8}, {"branch": 1, "at": "q = (1/11, 0, 1/5)", "equivalent_wavevectors": 8, "frequency_cm-1": 19, "speed_km_per_s": 2.4, "lifetime_ps": 370, "percent_of_heat": 4.1}, {"branch": 3, "at": "q = (1/11, 0, 1/5)", "equivalent_wavevectors": 8, "frequency_cm-1": 39, "speed_km_per_s": 4.8, "lifetime_ps": 73, "percent_of_heat": 3.2}, {"branch": 3, "at": "q = (0, 0, 1/5)", "equivalent_wavevectors": 2, "frequency_cm-1": 27, "speed_km_per_s": 4.5, "lifetime_ps": 220, "percent_of_heat": 2.8}, {"branch": 3, "at": "q = (1/11, 1/11, 1/5)", "equivalent_wavevectors": 8, "frequency_cm-1": 49, "speed_km_per_s": 4.9, "lifetime_ps": 55, "percent_of_heat": 2.2}, {"branch": 1, "at": "q = (1/11, 1/11, 0)", "equivalent_wavevectors": 4, "frequency_cm-1": 18, "speed_km_per_s": 2.4, "lifetime_ps": 400, "percent_of_heat": 2.1}, {"branch": 1, "at": "q = (2/11, 1/11, 1/5)", "equivalent_wavevectors": 16, "frequency_cm-1": 34, "speed_km_per_s": 2.6, "lifetime_ps": 90, "percent_of_heat": 1.7}, {"branch": 3, "at": "q = (2/11, 1/11, 1/5)", "equivalent_wavevectors": 16, "frequency_cm-1": 64, "speed_km_per_s": 4.0, "lifetime_ps": 38, "percent_of_heat": 1.7}], "heat_capacity_weighted_anharmonic_linewidth_percent_of_frequency": 1.2, "cubic_forces_at_classical_thermal_displacements_percent_of_harmonic": 24, "four_phonon_percent_of_heat_carrying_phonons_scattering": 23, "tunnelling_percent_of_conductivity": 1}, "structure": {"cell": {"a": 5.795, "c": 11.494}, "sites": [["Ga", "8d", 0.2872, 0.25, 0.125], ["Sb", "4a", 0, 0, 0], ["P", "4b", 0, 0, 0.5]], "relaxed_in": "r²SCAN", "starting_structure": "a calculated one from the Alexandria database"}, "ground_state": {"method": "r²SCAN", "program": "dft", "energy_above_hull_meV_per_atom": 37, "magnetic_order": "none"}, "notes_on_the_results": {"notes": ["The conductivity would be 34% higher without four-phonon scattering, and unchanged in the relaxation-time approximation.", "Our own correction for the longest sound waves, which phono3py's mesh samples poorly, gives 11% of the conductivity.", "By the fitted force constants, the lowest optical mode at Γ is 75 cm⁻¹, moving the atoms mostly perpendicular to c, with 49% of its kinetic energy on Ga and 49% on Sb; and the lowest mode of the waves that double the cell, at q = (1/2, 1/2, 0), is 59 cm⁻¹, with 50% of its kinetic energy on Sb and 45% on Ga.", "A separate calculation of its harmonic spectrum, by frozen waves, found no imaginary mode at its own wavevectors."]}, "run_times": {"this_property": ["Drawing of randomly displaced supercells: 2 s on 4 vCPUs (AMD EPYC).", "r²SCAN single point, 80 runs: from 9 s (32 atoms, 12 k-points) to 19 s (40 atoms, 12 k-points) on 16 vCPUs (AMD EPYC), summing to 16 min.", "r²SCAN single point, 64 runs: from 14 s (24 atoms, 12 k-points) to 31 s (24 atoms, 18 k-points) on 4 vCPUs (AMD EPYC), summing to 23 min.", "r²SCAN DFPT permittivity and Born charges with their ground state (8 atoms, 147 k-points, 9×9×9 k-mesh for the density and further k-points of its own for the field's response): 57 s on 16 vCPUs (AMD EPYC).", "phono3py and FourPhonon, phonon Boltzmann transport with three-phonon scattering and randomly sampled four-phonon processes, after a fit of force constants to given forces (8 atoms, 1,210 three-phonon q-points): 4.0 min on 16 vCPUs (AMD EPYC).", "Together these used 7.2 vCPU-hours."]}}